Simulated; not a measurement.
{"fragment": "CH3NCH", "formula": "C2H4N", "covered_by": "Si*, 15 in the cell, or 13.5 a nm²", "face": "CoSi₂(111)", "about": "Part of a network of reactions for the thermal atomic layer deposition of CoSi2 on itself. The slab was cut from the crystal at rev-vdW-DF2's lattice (a = 5.349 Å), and is 10.7 Å thick, with its lowest 50% of atoms held and Si outermost. In rev-vdW-DF2 it had the lowest surface energy of 18 endings of 9 low-index faces that aren't polar, each in its smallest cell, at chemical potentials midway between those of the film's equilibria with its two neighbouring solids. In rev-vdW-DF2's tests of this slab with Cl, CO and an adatom, a finer k-mesh than the energies' moved an energy of adsorption by up to 0.02 eV (1.6%), a wider cell (where the site was the same) by 0.01 eV (1.2%), and more held layers by 0.09 eV (7.5%), where the percentages are of those energies' mean size.", "method": "Plane-wave PAW DFT in our DFT code. rev-vdW-DF2 made the structures and vibrations, from starts that learned potentials proposed, and r²SCAN+rVV10, optB88-vdW and RPBE are single points on those structures. optB88-vdW is close kin to rev-vdW-DF2, so their agreement shows little. RPBE has no dispersion, so it binds large fragments too weakly, to the slab and to each other. A star marks what is adsorbed. Energies are electronic, with no zero-point energy unless they say so. PET-MAD ran with D3 dispersion. The slab is Co36Si72, with its lowest 54 atoms held, in a cell of 1.12 nm² by 30 Å, with a dipole correction. Its k-mesh is 2×2 shifted for structures and 3×3 shifted for energies, which are extrapolated from a Gaussian smearing of 0.2 eV. Each energy had a search for lower electronic states. rev-vdW-DF2's also tested for a magnet, and the other methods have spin only where it found one. In a bond or a structure the slab's atoms are marked (s) and the layer's (l), and z is from the slab's highest atom under the layer alone. Atoms count as bonded within 1.22 times the sum of their covalent radii plus 0.1 Å, and hollows of different stacking aren't told apart. Wavenumbers are with the slab held still, so by the reduced mass the stretch of a bond to one of its atoms is too low, by up to about half where that atom is much the lighter. The layer is held still too, so the stretch of a heavy atom's bond to one of its light atoms can be several times too low. The layer serves as the surface. Its atoms stay near their places in the lowest arrangement found in which all touch the slab, and none of the slab's moves by over about 1.8 Å. Each energy is taken against that layer alone. Whatever the equation names is added to the whole layer. Whether such a layer would form, or last at a process's temperature, isn't tested here.", "the_layer_alone_in_rev-vdW-DF2": {"copies_by_their_bonds": {"Si to 1 Co and 3 Si": 9, "Si to 1 Si": 6}, "contacts_of_bonding_length_between_copies": {"Si–Si": 18}}, "known_errors": ["Against 9 binding energies of H, O and small molecules on Ru, Rh and Ir, derived from measurements, the mean absolute error was 0.33 eV (29% of the mean size) in rev-vdW-DF2, 0.49 (43%) in r²SCAN+rVV10, 0.33 (29%) in optB88-vdW and 0.29 (25%) in RPBE. In rev-vdW-DF2, all of them were too strong. RPBE's error is mostly that of NH₃ and two alkanes, which it binds too weakly or not at all. In rev-vdW-DF2, 7 differences between them of over 0.2 eV (0.61 on average) were 25% off, and 100% had the right sign. So rev-vdW-DF2 missed our pass mark (0.2 eV and 25%, with differences under 50% off and 85% right in sign). Trends between faces are barely tested. No measured case had a halogen, a precursor or a large ligand, or was on Mo or a compound.", "That check is of clean faces. Among spectators only two values were checked, water's binding among O on Ru and CO's barrier to burning among O on Rh (with 0.44 of a layer, against the measured 0.5), and the mean absolute error was 0.18 eV (20% of the mean size) in rev-vdW-DF2, 0.33 (37%) in r²SCAN+rVV10, 0.18 (21%) in optB88-vdW and 0.27 (30%) in RPBE. These are too few for a pass.", "A lower arrangement may exist. A fragment that is no step's reactant has seldom had such a start.", "Of 161 random states and tops on covered faces, a search twice as long from another seed found one lower by over 0.1 eV for 29 (18%), by 1.12 eV at most, and only a higher one for 25. It found one for 1 of the 2 that had none.", "In 14 random cases with no spin in the narrower cells, VASP's r²SCAN+rVV10 gave the saddles' heights over their two ends within 0.008 eV of this program's on average (1.0% of their mean size), and 0.04 eV at worst."], "search": "The learned potential PET-MAD relaxed 112 starts, and then 64 changes to the lowest. Another learned potential relaxed the lowest again, with more starts. DFT relaxed 4 of the proposed structures.", "reaction": "2 CH4(g) + NH3(g) → CH3NCH* + 3.5 H2(g)", "its_energy_eV": {"covered": {"rev-vdW-DF2": 1.83, "r²SCAN+rVV10": 2.0, "optB88-vdW": 1.85, "RPBE": 3.08, "range": "1.25 eV, 57% of their mean size (0.17 eV without RPBE)", "signs": "agree"}, "clean": {"rev-vdW-DF2": 1.89, "r²SCAN+rVV10": 2.04, "optB88-vdW": 1.88, "RPBE": 2.81}}, "rise_from_the_clean_face_eV": {"rev-vdW-DF2": -0.06, "r²SCAN+rVV10": -0.04, "optB88-vdW": -0.03, "RPBE": 0.27, "range": "0.33 eV, of values near zero (0.03 eV without RPBE)", "signs": "differ, but only by RPBE's"}, "in_rev-vdW-DF2": {"bonded": "C to 2 Si; N to 1 Si", "bonded_on_the_clean_face": "C to 1 Co; N to 1 Si", "bonds_to_the_slab_Å": {"C1–Si(s)": [1.92], "C1–Si(l)": [1.96], "N3–Si(l)": [1.76]}, "own_bonds_Å": {"C1–H2": 1.12, "C1–N3": 1.4, "N3–C4": 1.46, "C4–H5": 1.1, "C4–H6": 1.1, "C4–H7": 1.1}, "bader_charge_e": -1.8, "bader_charges_e": {"C1": -0.79, "H2": 0.02, "N3": -1.42, "C4": 0.33, "H5": 0.01, "H6": 0.02, "H7": 0.02}, "work_function_eV": {"the_layer_alone": 5.05, "with_it": 4.79}, "structure_Å": "C1 0.00 0.00 1.64; H2 -0.59 0.80 2.14; N3 -0.07 -1.22 2.33; C4 -0.01 -1.16 3.79; H5 0.97 -0.76 4.12; H6 -0.14 -2.16 4.21; H7 -0.80 -0.49 4.17; Si(s) -0.37 -0.17 -0.24; Si(l) 1.73 0.87 1.30; Si(l) -0.26 -2.70 1.41"}, "doubts": ["Some of these results are doubtful; see the notes after them."], "notes_on_the_results": {"doubts": ["CH3NCH* moves an atom of the slab or the layer by 0.81 Å, so it doesn't simply lie on the face as that was cut."]}, "run_times": ["a search for a fragment's layers with the learned potential PET-MAD (134 atoms): 4,875 s on 16 vCPUs (AMD EPYC).", "anneals by molecular dynamics, and relaxations with a learned potential, and not DFT (123 atoms): 109 s on one shared H100.", "relaxations with a learned potential, and not DFT, 2 runs (123 to 130 atoms): 1 to 16 s each on one shared H100.", "rev-vdW-DF2 relaxation of a slab in our DFT code, 9 runs (123 to 130 atoms): 67 to 195 s each on 16 vCPUs (AMD EPYC, Intel Xeon).", "rev-vdW-DF2 single point on a slab in our DFT code, with a search for lower electronic states, 4 runs (123 to 130 atoms): 30 to 419 s each on 16 vCPUs (AMD EPYC).", "a search for a fragment's poses with the learned potential PET-MAD (130 atoms): 1,497 s on 16 vCPUs (Intel Xeon).", "r²SCAN+rVV10 single point on a slab in our DFT code, with a search for lower electronic states, 2 runs (123 to 130 atoms): 248 to 273 s each on 16 vCPUs (AMD EPYC, Intel Xeon).", "optB88-vdW single point on a slab in our DFT code, with a search for lower electronic states, 2 runs (123 to 130 atoms): 187 to 222 s each on 16 vCPUs (Intel Xeon).", "RPBE single point on a slab in our DFT code, with a search for lower electronic states, 2 runs (123 to 130 atoms): 50 to 150 s each on 16 vCPUs (AMD EPYC, Intel Xeon).", "rev-vdW-DF2 force constants of an adsorbate by finite differences in our DFT code, 2 runs (130 atoms): 306 to 633 s each on 16 vCPUs (AMD EPYC)."]}